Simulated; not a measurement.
{"formula": "PbS", "space_group": "Fm-3m", "property": "the elastic constants, and the bulk, shear and Young's moduli, in HSE06", "method": {"name": "small strains in HSE06, starting from the crystal as relaxed in HSE06", "program": "dft", "run_in": "HSE06", "as_run": ["The DFT code strained the relaxed crystal in HSE06. Its stresses are corrected for a coarse k-mesh by runs of r²SCAN."], "in_general": "The crystal is relaxed in HSE06, with D3 dispersion if its ground state is in HSE06+D3 or has layers, chains or molecules, and strained slightly along each independent direction, in its magnetic order. Each cell's atoms are relaxed on a coarse k-mesh, and r²SCAN's change of stress on a fine one corrects for that, except in magnetic, correlated or nearly gapless insulators. The moduli are Hill's means at 0 K. The DFT code relaxes the crystal and each strained cell's atoms, and gives the stresses. Our own scripts combine them and fit the constants."}, "notes": ["The DFT code strained the relaxed crystal in HSE06. Its stresses are corrected for a coarse k-mesh by runs of r²SCAN."], "structure": {"cell": {"a": 5.964}, "sites": [["Pb", "4a", 0, 0, 0], ["S", "4b", 0.5, 0.5, 0.5]], "relaxed_in": "HSE06", "starting_structure": "a measured one from the Crystallography Open Database"}, "values": {"bulk_modulus_in_HSE06_in_GPa": 58, "shear_modulus_in_HSE06_in_GPa": 33, "Young's_modulus_in_HSE06_in_GPa": 83}, "notes_on_the_results": {"notes": ["Elastic constants in GPa (atoms relaxed under strains of about 1%): C₁₁ = 138, C₁₂ = 18.1, C₄₄ = 21.8.", "A polycrystal, by Hill's mean: bulk modulus 57.9 GPa, shear modulus 33.1 GPa, Young's modulus 83.3 GPa, Poisson's ratio 0.26.", "Held at the hybrid's lattice and not its own, and with its atoms relaxed, r²SCAN gives a bulk modulus of 59.3 GPa and a shear modulus of 32.6 GPa."]}, "run_times": {"this_calculation": ["r²SCAN relaxation in a fixed cell for the elastic constants, 3 runs (2 atoms, 1,024 k-points, 1 step): 2 to 6 s each on 4 vCPUs (Intel Xeon), summing to 14 s.", "HSE06 relaxation in a fixed cell for the elastic constants, 2 runs (2 atoms, 5×5×5 k-mesh, 1 step): 6 to 14 s each on 16 vCPUs (Intel Xeon).", "r²SCAN single point for the elastic constants, 4 runs (2 atoms): from 1 s (5×5×5 k-mesh) to 3 s (1,024 k-points) on 4 vCPUs (Intel Xeon), summing to 8 s.", "Together these used 6.8 vCPU-minutes."]}}